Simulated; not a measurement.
{"formula": "Li3Al3SiO8", "space_group": "R-3m", "property": "effective masses", "method": {"name": "r²SCAN without spin–orbit coupling or phonons, as the bare bands' conductivity masses, averaged over each edge's carriers at 300 K", "program": "The DFT code and BoltzTraP2 26.3.1", "known_error": "In our tests against HSE06 with spin–orbit coupling, r²SCAN's mean masses were 8% off for the electrons of 12 semiconductors and 13% off for the holes of nine, which were mostly too light."}, "notes": ["A carrier's mass is the harmonic mean over directions.", "The distance to the next band is the least at one k-point, among the states within 0.1 eV of the edge.", "Coordinates of k are in the reciprocal axes of the conventional cell.", "The remaining notes are on the crystal's structure and ground state.", "The gap in r²SCAN is typically 20 to 30% too narrow, by our tests."], "structure": {"cell": {"a": 5.541, "c": 14.264}, "sites": [["Li", "9d", 0.5, 0, 0.5], ["Al", "9e", 0.5, 0, 0], ["Si", "3a", 0, 0, 0], ["O", "6c", 0, 0, 0.2634], ["O", "18h", 0.1571, 0.8429, 0.0684]], "relaxed_in": "r²SCAN", "starting_structure": "a calculated one from the Alexandria database"}, "values": {"electron_mass_mₑ": 0.48, "electron_masses_by_direction_mₑ": {"in the ab plane": 0.44, "along c": 0.6}, "electron_density_of_states_mass_mₑ": 0.48, "effective_density_of_conduction_states_at_300_K_per_cm3": 8.5e+18, "conduction_bottom_at": "Γ", "distance_to_the_next_conduction_band_eV": 2.03, "hole_mass_mₑ": 2.2, "hole_masses_by_direction_mₑ": {"in the ab plane": 4.2, "along c": 1.1}, "hole_density_of_states_mass_mₑ": 8.8, "effective_density_of_valence_states_at_300_K_per_cm3": 6.6e+20, "valence_top_at": "near k = (0.19, 0.19, 0)", "distance_to_the_next_valence_band_eV": 0.14}, "ground_state": {"method": "r²SCAN", "program": "dft", "energy_above_hull_meV_per_atom": 57, "magnetic_order": "none"}, "run_times": {"this_property": ["r²SCAN single point with band energies, 3 runs (15 atoms, 4×4×4 k-mesh): from 5 s (bands at 1 k-point) to 8 s (bands at 49 k-points) on 4 vCPUs (Intel Xeon), summing to 20 s.", "r²SCAN single point with band energies, 4 runs (15 atoms, 4×4×4 k-mesh): from 6 s (bands at 279 k-points) to 14 s (bands at 320 k-points) on 16 vCPUs (Intel Xeon), summing to 34 s.", "BoltzTraP2, band interpolation and Boltzmann transport (15 atoms, 6 bands, 581 irreducible k-points): 30 s on 4 vCPUs (AMD EPYC).", "Together these used 12 vCPU-minutes."]}}